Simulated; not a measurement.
{"formula": "Cu6Au2Zn3", "space_group": "P-1", "property": "relaxed structure and formation energy", "method": {"name": "r²SCAN", "program": "dft", "known_error": "On alloys and other crystals with few anions or none in our tests, it missed measured formation enthalpies by 0.05 eV per atom and volumes by 1.5% on average. Its competing phases and elements may have used any of our builds. Put on one zero, their energies agreed within 0.13 meV per atom in nine of ten, but about one magnetic run in fifty ended in another state."}, "notes": ["A learned potential took the relaxation's first steps, and DFT finished it. No distortion of lower symmetry was looked for, except any that an order of spins or orbitals brings, so the crystal may be unstable against one.", "The values with spin–orbit coupling rest on a further run, with no atom moved. All the others leave it out.", "The hull is built from a list of measured and predicted phases of these elements, in the same method. Most of those were relaxed by a learned potential and then loosely by DFT, which in a few left the potential's cell as it was.", "In our tests the cohesive energies of 22 transition metals missed by 0.4 eV per atom on average, and a compound carries its elements' errors in proportion.", "The states at the Fermi level are averaged over about 0.1 eV.", "A label such as Cu1 counts that element's sites, in the structure's order.", "The formation energy is relative to fcc Cu, fcc Au and hcp Zn.", "Our list of phases has no other structure of this formula, so none was compared."], "values": {"formation_energy_eV_per_atom": -0.024, "energy_above_hull_meV_per_atom": 92, "cohesive_energy_eV_per_atom": 3.17, "band_gap_eV": 0.0, "states_at_fermi_level_per_eV_per_atom": 0.34, "unenhanced_sommerfeld_coefficient_mJ_per_K2_per_mol_of_atoms": 0.8, "density_g_per_cm3": 10.8, "volume_Å3_per_atom": 13.57, "magnetic_order": "none", "formation_energy_with_spin_orbit_eV_per_atom": -0.03, "band_gap_with_spin_orbit_eV": 0.0, "states_at_fermi_level_with_spin_orbit_per_eV_per_atom": 0.34, "dimensions_of_bonding": 3, "is_polar": false, "nearest_neighbours_Å": {"Zn–Zn": 2.46, "Cu–Cu": 2.48, "Cu–Au": 2.58}, "neighbours": {"Cu1": "3 Cu (1 at 2.48, 1 at 2.51 and 1 at 2.61 Å), 4 Zn at 2.49 to 2.59 Å and 3 Au (1 at 2.58, 1 at 2.65 and 1 at 2.68 Å)", "Cu2": "5 Cu at 2.48 to 2.97 Å, 4 Zn at 2.59 to 2.96 Å and 3 Au (1 at 2.66, 1 at 2.74 and 1 at 2.99 Å)", "Cu3": "6 Cu at 2.49 to 2.97 Å, 4 Zn at 2.51 to 2.86 Å and 2 Au at 2.64 and 2.69 Å", "Au": "8 Cu at 2.58 to 2.99 Å, 2 Zn at 2.66 Å and 1 Au at 3.00 Å", "Zn1": "2 Zn at 2.46 Å and 10 Cu at 2.57 to 2.96 Å", "Zn2": "2 Zn at 2.46 and 2.58 Å, 7 Cu at 2.49 to 2.80 Å and 2 Au at 2.66 Å"}, "lowest_mixture_of_other_formulas": [{"formula": "Cu2AuZn", "space_group": "P4/mmm", "share_of_atoms": 0.545, "formation_energy_eV_per_atom": -0.124, "structure_is_from": "Alexandria"}, {"formula": "Cu3Zn", "space_group": "Pm-3m", "share_of_atoms": 0.364, "formation_energy_eV_per_atom": -0.076, "structure_is_by_analogy": true}, {"formula": "AuZn", "space_group": "P2_13", "share_of_atoms": 0.091, "formation_energy_eV_per_atom": -0.232, "structure_is_by_analogy": true}], "energy_above_that_mixture_meV_per_atom": 92}, "structure": {"cell": {"a": 4.846, "b": 4.914, "c": 6.374, "alpha": 94.22, "beta": 98.14, "gamma": 94.39}, "sites": [["Cu", "2i", 0.1261, 0.8581, 0.6322], ["Cu", "2i", 0.1378, 0.4865, 0.1892], ["Cu", "2i", 0.4434, 0.7445, 0.9742], ["Au", "2i", 0.3109, 0.3803, 0.643], ["Zn", "1a", 0, 0, 0], ["Zn", "2i", 0.3578, 0.0264, 0.3172]], "relaxed_in": "r²SCAN", "before_relaxation": {"source": "a calculated one from the Alexandria database", "space_group": "P-1", "cell": {"a": 4.855, "b": 5.024, "c": 6.489, "alpha": 94.63, "beta": 96.98, "gamma": 95.18}, "sites": [["Cu", "2i", 0.1264, 0.8497, 0.6288], ["Cu", "2i", 0.1399, 0.4855, 0.1881], ["Cu", "2i", 0.4481, 0.7446, 0.9719], ["Au", "2i", 0.3105, 0.3746, 0.6456], ["Zn", "1a", 0, 0, 0], ["Zn", "2i", 0.3528, 0.0177, 0.3165]]}}, "notes_on_the_results": {"notes": ["The AuZn in the mixture lies 10 meV per atom below a measured form, which is in space group Pm-3m (COD 1510322).", "No lower state came from starting with parallel spins."]}, "run_times": {"relaxation_and_ground_state": ["The learned potential PET-MAD, first guess at the structure, which DFT may not use (11 atoms): 16 s on 4 vCPUs (AMD EPYC).", "r²SCAN single point (11 atoms, 72 k-points, spin-polarised): 44 s on 4 vCPUs (Intel Xeon).", "r²SCAN single point, 4 runs (11 atoms): from 7 s (240 k-points, light settings) to 35 s (600 k-points) on 16 vCPUs (Intel Xeon), summing to 74 s.", "r²SCAN relaxation, 2 runs (11 atoms): 46 s (280 k-points, 5 steps) and 95 s (600 k-points, 6 steps) on 16 vCPUs (Intel Xeon).", "r²SCAN single point with band energies (11 atoms, 280 k-points, bands at 754 k-points): 43 s on 16 vCPUs (Intel Xeon).", "r²SCAN single point with density of states (11 atoms, 126 k-points, 1,008-point k-mesh for the density of states): 23 s on 16 vCPUs (Intel Xeon).", "r²SCAN+SOC single point with density of states (11 atoms, 126 k-points, 1,008-point k-mesh for the density of states): 2.0 min on 16 vCPUs (Intel Xeon).", "Together these used 1.9 vCPU-hours."]}}